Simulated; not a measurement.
{"formula": "Rh5Pd2Pt5", "space_group": "C2/m", "property": "magnetic ground state among collinear orders", "method": {"name": "r²SCAN", "program": "dft", "known_error": "On metals with no moment on V to Ni or in an f shell in our tests, it told rightly whether a magnet has a net moment or is an antiferromagnet in 4 of 7, gave moments to 7 of 18 that have no magnetic order, and made weak magnets' moments several times too large. Its competing phases and elements may have used any of our builds. Put on one zero, their energies agreed within 0.13 meV per atom in nine of ten, but about one magnetic run in fifty ended in another state."}, "notes": ["The moments are spins alone, and a site's is that within a sphere whose radius is about 0.4 of its atom's shortest bond.", "A label such as Rh1 counts that element's sites, in the structure's order.", "The values with spin–orbit coupling rest on a further run, with no atom moved and the spins started along c. All the others leave it out.", "The polarisation is averaged over about 0.1 eV.", "The magnetic orders were compared without spin–orbit coupling, which is strong on Rh, and can change which is lowest.", "r²SCAN can give a metal moments that are too large, or that the real one lacks, and can choose the wrong order."], "caution": "Some of these results are doubtful; see the notes after them.", "values": {"magnetic_order": "ferromagnetic", "kind_of_order_is_decided_in_this_method": true, "net_moment_μB_per_formula_unit": 6.86, "magnetisation_T": 0.45, "site_moments_μB": {"Rh1": 0.83, "Rh2": 0.91, "Rh3": 0.88, "Pd": 0.43, "Pt1": 0.38, "Pt2": 0.41, "Pt3": 0.3}, "spin_polarisation_at_fermi_level_percent": 17, "with_spin_orbit": {"sizes_of_spin_moments_μB": {"Rh": 0.74, "Pd": 0.35, "Pt": {"from": 0.22, "to": 0.33}}, "net_spin_moment_μB_per_formula_unit": 5.62}, "without_it_on_the_same_k_points": {"sizes_of_spin_moments_μB": {"Rh": 0.83, "Pd": 0.4, "Pt": {"from": 0.27, "to": 0.38}}, "net_spin_moment_μB_per_formula_unit": 6.32}, "list_of_orders": [{"order": "parallel spins", "energy_meV_per_magnetic_atom": 0}, {"order": "no moments", "energy_meV_per_magnetic_atom": 25}]}, "structure": {"cell": {"a": 11.668, "b": 3.892, "c": 8.669, "beta": 116.56}, "sites": [["Rh", "2a", 0, 0, 0], ["Rh", "4i", 0.0824, 0, 0.7479], ["Rh", "4i", 0.1675, 0, 0.5], ["Pd", "4i", 0.4173, 0, 0.748], ["Pt", "2d", 0, 0.5, 0.5], ["Pt", "4i", 0.2513, 0, 0.2523], ["Pt", "4i", 0.3352, 0, 0.0003]], "relaxed_in": "r²SCAN", "starting_structure": "a calculated one from the Alexandria database"}, "ground_state": {"method": "r²SCAN", "program": "dft", "energy_above_hull_meV_per_atom": 33}, "notes_on_the_results": {"notes": ["By their coarse meshes of k-points, the list's energies can be several meV off.", "This is the lowest state found from 14 collinear starts. The list's distances and energies, per Rh, are from rougher runs with fewer k-points, on the structure relaxed from parallel spins. With the two compared states relaxed and with the full k-points, the best other state lies 25 meV per Rh higher."]}}